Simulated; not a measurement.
{"formula": "Ni2InSnO6", "space_group": "R3", "property": "electric field gradients and quadrupole couplings", "method": {"name": "r²SCAN+U (U = 2.4 eV on Ni)", "program": "our DFT code", "known_error": "In our tests on 74 crystals, none a known magnet or with a U, 83 quadrupole couplings lay typically 10% from the measured ones, but small ones can be far off, and in four salts with nearly degenerate d orbitals Fe's Mössbauer splittings were mostly 1.6 to 3 times too large."}, "notes": ["The gradients are for atoms at rest. Vzz is the tensor's principal value of largest size. A coupling is the size of eQVzz/h, for the isotope's tabulated quadrupole moment Q (Stone, IAEA, INDC(NDS)-0833, 2021). A site's number counts its element's sites in the structure's order.", "Spin–orbit coupling is left out, which can move the gradients at and beside In and Sn. In our tests it moved some heavy elements' by next to nothing, and Bi's in Bi₂Se₃ by over half.", "The gradients are those of the magnetic state, whose order, uneven filling of the orbitals or slight distortion can give a site a gradient or an asymmetry that the structure's symmetry forbids. Where it makes a site's atoms differ, the largest is given. An NQR line leaves out the hyperfine field of that order, which would split it.", "The remaining notes are on the crystal's structure and ground state.", "r²SCAN+U can choose the wrong magnetic order, or give one to a crystal that really has none."], "caution": "Some of these results are doubtful; see the notes after them.", "structure": {"cell": {"a": 5.208, "c": 13.928}, "sites": [["Ni", "3a", 0, 0, 0], ["Ni", "3a", 0, 0, 0.4967], ["In", "3a", 0, 0, 0.2083], ["Sn", "3a", 0, 0, 0.7015], ["O", "9b", 0.0148, 0.3119, 0.0931], ["O", "9b", 0.0238, 0.6353, 0.263]], "relaxed_in": "r²SCAN+U (U = 2.4 eV on Ni)", "starting_structure": "a calculated one from the Alexandria database"}, "values": {"sites": {"Ni1": {"Vzz_1e21_V_per_m2": -0.3, "asymmetry": 0.0, "isotope": "61Ni", "quadrupole_coupling_size_MHz": 1.17, "highest_NQR_line_MHz": 0.586}, "Ni2": {"Vzz_1e21_V_per_m2": -0.13, "asymmetry": 0.0, "isotope": "61Ni", "quadrupole_coupling_size_MHz": 0.505, "highest_NQR_line_MHz": 0.252}, "In": {"Vzz_1e21_V_per_m2": 6.51, "asymmetry": 0.0, "Vzz_axis": "along c", "isotope": "115In", "quadrupole_coupling_size_MHz": 122, "highest_NQR_line_MHz": 20.3}, "Sn": {"Vzz_1e21_V_per_m2": 4.78, "asymmetry": 0.0}, "O1": {"Vzz_1e21_V_per_m2": -6.84, "asymmetry": 0.24, "isotope": "17O", "quadrupole_coupling_size_MHz": 4.23, "highest_NQR_line_MHz": 1.26}, "O2": {"Vzz_1e21_V_per_m2": -5.38, "asymmetry": 0.7, "isotope": "17O", "quadrupole_coupling_size_MHz": 3.33, "highest_NQR_line_MHz": 0.925}}}, "ground_state": {"method": "r²SCAN+U", "program": "our DFT code", "energy_above_hull_meV_per_atom": 54, "magnetic_order": "ferromagnetic", "kind_of_order_is_decided_in_this_method": false}, "notes_on_the_results": {"notes": ["By Löwdin's projections, In's p orbital along the axis of Vzz holds 0.39 electrons, and the two across it 0.41 each on average. These counts move charge from anions to cations, so they compare only between sites with like neighbours, and to about 0.03 electron. In our tests an imbalance of under 0.2 electron followed the gradient poorly.", "The gradient at Ni1 and Ni2 is less sure than the known error says. In our repeats of gradients over 0.3 × 10²¹ V/m² that passed our other checks, our DFT code's and VASP's sizes differed by over a quarter at 17 of 48 sites of Ni and 12 of 44 of Ir, against 4% of all others.", "At Ni1, Ni2, Sn, O1 and O2, a coarser mesh of k-points may change the gradient by up to a quarter, or by 0.04 × 10²¹ V/m² where it is small.", "The remaining notes are on the crystal's structure and ground state.", "The magnetic order is undecided, since the lowest states are too close to rank with confidence.", "The gap depends on the order: in r²SCAN+U and on the same k-points, another state, with opposed spins and no net moment, has a gap of 0.50 eV.", "The Ni ions lie on a symmetry axis and, by a rough count from the net moment, may have their d level partly filled, and no run started from a Jahn–Teller distortion that alternates from ion to ion. So r²SCAN+U could have missed a gap that needs such a distortion, or an order of the orbitals or charges.", "The electrons with a U may settle in several states, and this is the lowest that a search found in this cell.", "The crystal comes out as a metal with its U, which suits insulators: a U favours moments, and an order of charges or orbitals that would open a gap can be missed."]}, "run_times": {"this_property": ["Our DFT code, r²SCAN+U single point with electric field gradients, 2 runs (10 atoms, spin-polarised): 78 s (12×12×12 k-mesh) and 2.3 min (3,584 k-points) on 16 vCPUs (AMD EPYC).", "Our DFT code, r²SCAN+U single point (10 atoms, 1,024 k-points, spin-polarised): 64 s on 16 vCPUs (AMD EPYC).", "Together these used 75 vCPU-minutes."]}}